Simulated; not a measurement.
{"formula": "HoAlO3", "space_group": "Pnma", "property": "phonon spectrum", "method": {"name": "harmonic phonons by finite displacements in r²SCAN", "program": "Our DFT code for the forces and phonopy 4.13 for the interpolation, with our own scripts for the force constants and sums", "known_error": "In our tests of r²SCAN on insulators without moments, the highest optical frequency at Γ, without any longitudinal shift, was typically 1.3% from the measured one (91 crystals) and the entropy at 298 K 1.2% (62), with nine in ten within about 6 and 4%, but one soft polar mode was 30% too low."}, "notes": ["The force constants are from frozen waves at 8 distinct wavevectors, on a superlattice that is at least 10 Å across.", "The LO–TO splitting is from Born charges and ε∞ found by perturbation theory in our DFT code with r²SCAN.", "The optical frequencies at Γ are without the shift of the longitudinal modes.", "The sums over the modes are given whether or not the crystal survives to each temperature, and leave out anharmonicity and thermal expansion.", "The sums also lack the part of the 4f electrons that are held in the core.", "An instability between the calculated wavevectors could be missed, as could a weak one to a uniform strain.", "The Debye temperature is that of a Debye spectrum with the same mean frequency, and can lie far from the usual one, which rests on the sound waves.", "The dispersion's lines are in the reciprocal axes of the conventional cell, and run from Γ up to the wave that doubles the primitive cell. A point with * is interpolated, which is least sure for the lowest branches, and can make a real mode imaginary. At ζ = 0 the longitudinal modes have their shift for that direction.", "Wavevectors q are in the reciprocal axes of the conventional cell.", "Our tests of these vibrations against measurement had no crystal with a partly filled 4f shell in the core.", "The remaining notes are on the crystal's structure and ground state.", "Ho is calculated as trivalent, with its 4f electrons held in the core, so their moment and levels are left out. Its PAW file is pslibrary's, regenerated with an added f projector that was set by agreement with VASP.", "The gap in r²SCAN is usually too narrow, but the 4f levels that are left out, above all Pr's and Tb's, can really lie inside a wide gap, and make the real one narrower still."], "caution": "The crystal's structure or ground state is in some doubt; see the notes after the results.", "structure": {"cell": {"a": 5.322, "b": 7.346, "c": 5.146}, "sites": [["Ho", "4c", 0.0567, 0.25, 0.4863], ["Al", "4a", 0, 0, 0], ["O", "4c", 0.4764, 0.25, 0.588], ["O", "8d", 0.2048, 0.5463, 0.7044]], "relaxed_in": "r²SCAN", "starting_structure": "a measured one from the Crystallography Open Database"}, "values": {"has_imaginary_modes": false, "highest_frequency_cm-1": 763, "optical_frequencies_at_gamma_cm-1": [101, 115, 118, 128, 134, 144, 148, 163, 176, 209, 215, 235, 243, 268, 271, 278, 305, 348, 353, 355, 369, 371, 386, 396, 396, 403, 420, 420, 432, 436, 440, 448, 448, 450, 469, 473, 474, 490, 490, 492, 508, 540, 548, 557, 558, 579, 594, 612, 617, 634, 637, 656, 664, 679, 680, 707, 739], "highest_longitudinal_frequency_at_gamma_cm-1": 763, "frequencies_at_zone_boundary_cm-1": {"q = (1/2, 0, 1/2)": [80, 80, 103, 103, 115, 115, 116, 116, 126, 126, 168, 168, 256, 256, 277, 277, 287, 287, 344, 344, 347, 347, 352, 352, 364, 364, 374, 374, 395, 395, 427, 427, 442, 442, 454, 454, 465, 465, 469, 469, 479, 479, 545, 545, 559, 559, 595, 595, 595, 595, 634, 634, 652, 652, 674, 674, 684, 684, 715, 715], "q = (0, 1/2, 0)": [85, 85, 89, 89, 121, 121, 124, 124, 147, 147, 150, 150, 228, 228, 245, 245, 276, 276, 312, 312, 320, 320, 360, 360, 374, 374, 413, 413, 421, 421, 424, 424, 440, 440, 453, 453, 467, 467, 481, 481, 485, 485, 546, 546, 551, 551, 553, 553, 581, 581, 623, 623, 632, 632, 647, 647, 736, 736, 739, 739], "q = (1/2, 1/2, 1/2)": [95, 95, 95, 95, 112, 112, 112, 112, 145, 145, 145, 145, 294, 294, 294, 294, 308, 308, 308, 308, 322, 322, 322, 322, 385, 385, 385, 385, 399, 399, 399, 399, 447, 447, 447, 447, 497, 497, 497, 497, 505, 505, 505, 505, 557, 557, 557, 557, 620, 620, 620, 620, 647, 647, 647, 647, 717, 717, 717, 717], "q = (1/2, 0, 0)": [95, 95, 104, 104, 113, 113, 133, 133, 135, 135, 137, 137, 244, 244, 268, 268, 295, 295, 306, 306, 331, 331, 356, 356, 369, 369, 383, 383, 391, 391, 453, 453, 461, 461, 461, 461, 485, 485, 494, 494, 503, 503, 509, 509, 545, 545, 560, 560, 598, 598, 622, 622, 633, 633, 644, 644, 727, 727, 730, 730], "q = (1/2, 1/2, 0)": [96, 96, 96, 96, 110, 110, 110, 110, 144, 144, 144, 144, 266, 266, 266, 266, 284, 284, 284, 284, 354, 354, 354, 354, 371, 371, 371, 371, 430, 430, 430, 430, 458, 458, 458, 458, 491, 491, 491, 491, 508, 508, 508, 508, 574, 574, 574, 574, 587, 587, 587, 587, 619, 619, 619, 619, 744, 744, 744, 744], "q = (0, 0, 1/2)": [96, 96, 102, 102, 102, 102, 131, 131, 132, 132, 151, 151, 248, 248, 260, 260, 306, 306, 308, 308, 330, 330, 348, 348, 351, 351, 402, 402, 404, 404, 446, 446, 451, 451, 457, 457, 465, 465, 488, 488, 494, 494, 513, 513, 531, 531, 558, 558, 585, 585, 635, 635, 644, 644, 648, 648, 729, 729, 736, 736], "q = (0, 1/2, 1/2)": [98, 98, 110, 110, 112, 112, 120, 120, 126, 126, 140, 140, 250, 250, 267, 267, 293, 293, 310, 310, 335, 335, 342, 342, 375, 375, 380, 380, 414, 414, 438, 438, 445, 445, 459, 459, 482, 482, 483, 483, 502, 502, 505, 505, 554, 554, 573, 573, 580, 580, 594, 594, 632, 632, 643, 643, 739, 739, 748, 748]}, "dispersion_cm-1": {"(ζ, 0, 0)": {"ζ = 0": [0, 0, 0, 101, 115, 118, 129, 134, 144, 148, 163, 176, 209, 215, 243, 268, 271, 278, 282, 305, 353, 354, 355, 369, 371, 389, 396, 396, 403, 420, 420, 435, 436, 440, 448, 450, 469, 473, 474, 490, 490, 492, 508, 540, 548, 552, 557, 579, 594, 612, 617, 617, 637, 656, 664, 679, 680, 707, 739, 745], "ζ = 1/4*": [55, 68, 82, 105, 116, 121, 129, 132, 137, 145, 149, 154, 219, 233, 249, 275, 280, 288, 304, 308, 328, 338, 359, 362, 371, 375, 378, 397, 399, 420, 438, 446, 448, 449, 449, 461, 473, 476, 492, 493, 499, 500, 502, 534, 534, 537, 564, 575, 584, 608, 622, 624, 635, 645, 653, 663, 704, 713, 739, 740], "ζ = 1/2": [95, 95, 104, 104, 113, 113, 133, 133, 135, 135, 137, 137, 244, 244, 268, 268, 295, 295, 306, 306, 331, 331, 356, 356, 369, 369, 383, 383, 391, 391, 453, 453, 461, 461, 461, 461, 485, 485, 494, 494, 503, 503, 509, 509, 545, 545, 560, 560, 598, 598, 622, 622, 633, 633, 644, 644, 727, 727, 730, 730]}, "(0, ζ, 0)": {"ζ = 0": [0, 0, 0, 101, 115, 118, 128, 134, 144, 148, 163, 176, 215, 235, 243, 268, 271, 275, 278, 305, 348, 353, 355, 369, 371, 386, 396, 396, 403, 420, 420, 432, 436, 440, 448, 448, 469, 473, 474, 482, 490, 492, 508, 540, 548, 557, 558, 579, 594, 606, 617, 620, 634, 637, 664, 679, 680, 707, 739, 763], "ζ = 1/4*": [47, 51, 73, 103, 110, 115, 127, 134, 144, 145, 158, 167, 218, 237, 239, 259, 274, 275, 290, 306, 339, 349, 356, 364, 369, 380, 384, 416, 416, 419, 420, 435, 437, 438, 445, 454, 466, 473, 483, 483, 485, 491, 507, 548, 549, 553, 555, 576, 585, 602, 612, 623, 631, 636, 651, 659, 711, 720, 740, 757], "ζ = 1/2": [85, 85, 89, 89, 121, 121, 124, 124, 147, 147, 150, 150, 228, 228, 245, 245, 276, 276, 312, 312, 320, 320, 360, 360, 374, 374, 413, 413, 421, 421, 424, 424, 440, 440, 453, 453, 467, 467, 481, 481, 485, 485, 546, 546, 551, 551, 553, 553, 581, 581, 623, 623, 632, 632, 647, 647, 736, 736, 739, 739]}, "(0, 0, ζ)": {"ζ = 0": [0, 0, 0, 101, 115, 118, 128, 135, 144, 148, 163, 176, 209, 235, 243, 268, 271, 277, 278, 305, 348, 353, 355, 369, 372, 386, 396, 403, 403, 420, 420, 432, 436, 448, 448, 450, 467, 469, 473, 474, 490, 492, 505, 540, 548, 557, 558, 577, 594, 612, 617, 634, 637, 646, 656, 679, 680, 707, 739, 754], "ζ = 1/4*": [57, 65, 97, 103, 105, 117, 128, 132, 138, 139, 153, 160, 218, 247, 266, 267, 279, 281, 290, 308, 334, 335, 347, 362, 374, 384, 386, 398, 410, 427, 432, 435, 446, 448, 456, 459, 466, 466, 473, 474, 488, 503, 511, 526, 532, 533, 549, 582, 598, 599, 621, 631, 634, 648, 652, 666, 711, 712, 741, 747], "ζ = 1/2": [96, 96, 102, 102, 102, 102, 131, 131, 132, 132, 151, 151, 248, 248, 260, 260, 306, 306, 308, 308, 330, 330, 348, 348, 351, 351, 402, 402, 404, 404, 446, 446, 451, 451, 457, 457, 465, 465, 488, 488, 494, 494, 513, 513, 531, 531, 558, 558, 585, 585, 635, 635, 644, 644, 648, 648, 729, 729, 736, 736]}}, "density_of_states": {"bin_width_cm-1": 40, "percent_of_modes": [0, 1, 9, 9, 0, 1, 6, 7, 6, 7, 6, 11, 8, 6, 4, 8, 4, 2, 5]}, "mean_frequency_cm-1": 402, "mean_frequency_by_element_cm-1": {"Ho": 140, "Al": 435, "O": 478}, "debye_temperature_of_the_mean_frequency_K": 771, "widest_gap_cm-1": 33, "branch_groups": [{"branches": 12, "range_cm-1": [0, 176], "kinetic_energy_percent": {"Ho": 91}}, {"branches": 48, "range_cm-1": [209, 763], "kinetic_energy_percent": {"O": 74, "Al": 24}}], "zero_point_energy_meV_per_atom": 74.8, "vibrational_free_energy_meV_per_atom": {"50 K": 75, "100 K": 73, "200 K": 66, "298 K": 53, "600 K": -23, "1000 K": -178}, "vibrational_entropy_J_per_K_mol_atoms": {"50 K": 0.9, "100 K": 3.6, "200 K": 10.1, "298 K": 16.4, "600 K": 30.9, "1000 K": 42.9}, "isochoric_heat_capacity_J_per_K_mol_atoms": {"50 K": 2.2, "100 K": 5.9, "200 K": 13.4, "298 K": 18.0, "600 K": 22.8, "1000 K": 24.1}, "isochoric_specific_heat_at_298_K_J_per_g_K": 0.375, "mean_on_site_force_constant_N_per_m": {"Ho": 257, "Al": 327, "O": 237}, "rms_displacement_along_one_axis_at_298_K_Å": {"Ho": 0.059, "Al": 0.055, "O": 0.065}, "rms_displacement_along_one_axis_at_0_K_Å": {"Ho": 0.029, "Al": 0.041, "O": 0.05}, "rms_displacement_by_axis_at_298_K_Å": {"Ho": {"a": 0.059, "b": 0.058, "c": 0.06}, "Al": {"a": 0.057, "b": 0.054, "c": 0.056}, "O": {"a": 0.066, "b": 0.065, "c": 0.065}}}, "ground_state": {"method": "r²SCAN", "program": "our DFT code", "energy_above_hull_meV_per_atom": 0, "magnetic_order_without_4f_moments": "none"}, "notes_on_the_results": {"notes": ["The zone's boundary is listed only where a wave doubles the cell. The softest mode there has 90% of its kinetic energy on Ho. Ho moves furthest.", "The remaining notes are on the crystal's structure and ground state.", "Learned potentials relaxed some other structures of this formula and put them higher, and DFT didn't calculate them, so one may still be lower."]}, "run_times": {"this_property": ["Our DFT code, r²SCAN single point, 21 runs (20 atoms, 64 k-points): 15 to 29 s each on 4 vCPUs (AMD EPYC), summing to 8.2 min.", "Our DFT code, r²SCAN single point, 60 runs (40 atoms, 32 k-points): 11 to 18 s each on 16 vCPUs (AMD EPYC), summing to 15 min.", "Our DFT code, r²SCAN DFPT permittivity and Born charges with their ground state (20 atoms, 54 k-points, 96-point k-mesh for the field's response in a reduced basis): 82 s on 16 vCPUs (AMD EPYC).", "phonopy, phonon spectrum and thermal properties from given force constants (20 atoms): 4 s on 4 vCPUs (AMD EPYC).", "phonopy, phonon density of states from given force constants (20 atoms): 3 s on 4 vCPUs (AMD EPYC).", "phonopy, phonon dispersion from given force constants (20 atoms): 2 s on 4 vCPUs (AMD EPYC).", "Together these used 5.0 vCPU-hours."]}}